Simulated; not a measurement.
{"step": "Al(CH3CH(CH2)CH3)2(N(CH3)2)* → Al(CH3CH(CH2)CH3)(N(CH3)2)* + CH3CH(CH2)CH3*", "abbreviations": {"CH3CH(CH2)CH3": "isobutyl, C4H9"}, "face": "γ-TiAl(110)", "about": "Part of a network of reactions for the thermal atomic layer deposition of TiAl on itself. The slab was cut from the crystal at rev-vdW-DF2's lattice (a = 2.808, c = 4.064 Å), and is 8.4 Å thick, with its lowest 57% of atoms held and Al outermost. Its indices are those of the usual four-atom cell, whose a is √2 times that one. In rev-vdW-DF2 it had the lowest surface energy, by only 1 to 3%, of 8 endings of 5 low-index faces that aren't polar, each in its smallest cell, at chemical potentials midway between those of the film's equilibria with its two neighbouring solids. In rev-vdW-DF2's tests of this slab with Cl, CO and an adatom, a finer k-mesh than the energies' moved an energy of adsorption by up to 0.02 eV (1.3%), a wider cell (where the site was the same) by 0.02 eV (1.4%), and more held layers by 0.09 eV (6.0%), where the percentages are of those energies' mean size. The film is taken to be this form of the crystal, though it may grow in another, or be amorphous. The clean slab has no moment in rev-vdW-DF2, but r²SCAN+rVV10 has a magnetic state that is 5 meV an atom lower, which isn't used.", "method": "Plane-wave PAW DFT in our DFT code. rev-vdW-DF2 made the structures and vibrations, from starts that learned potentials proposed, and r²SCAN+rVV10, optB88-vdW and RPBE are single points on those structures. optB88-vdW is close kin to rev-vdW-DF2, so their agreement shows little, and RPBE has no dispersion, so it binds large fragments too weakly. A star marks what is adsorbed. Each fragment is alone in its cell on a clean face, where a film that grows is crowded and rough. Energies are electronic, with no zero-point energy unless they say so. The slab is Al64Ti48, with its lowest 64 atoms held, in a cell of 1.83 nm² by 27.5 Å, with a dipole correction. Its k-mesh is 2×2 shifted for structures and 2×2 shifted for energies, which are extrapolated from a Gaussian smearing of 0.2 eV. Each energy had a search for lower electronic states. rev-vdW-DF2's also tested for a magnet, and the other methods have spin only where it found one. Wavenumbers are with the slab held still, so by the reduced mass the stretch of a bond to one of its atoms is too low, by up to about half where that atom is much the lighter. Reactants and products are each at their lowest found, and apart, from runs that aren't among those timed here. Free molecules and solids were relaxed in rev-vdW-DF2 too, in cells and meshes of their own, and each method has one cutoff for them and the slab. Atoms count as bonded within 1.22 times the sum of their covalent radii plus 0.1 Å, and hollows of different stacking aren't told apart.", "search": "The learned potential PET-MAD began 18 scans and 40 guesses with the bonds half made, and refined the lowest, which it also tried at 24 other places. Another learned potential climbed from 32 copies of the lowest tops. DFT tried 2 of the lowest paths, and a lower one may exist. Moves between sites and conformers are taken to be faster than the step. One calculator jumped between all these structures, which is the likely cause of any warning on its trajectory's energy.", "known_errors": ["Against 15 barriers of small molecules on Ru, Rh, Ir and NiAl, derived from measurements (three are those of functionals that match molecular beams, one of them RPBE), the mean absolute error was 0.41 eV (46% of the mean size) in rev-vdW-DF2, 0.50 (55%) in r²SCAN+rVV10, 0.35 (39%) in optB88-vdW and 0.16 (18%) in RPBE. On average rev-vdW-DF2 put the 7 from the gas 0.56 eV (77%) too low, the 5 splittings on the surface 0.29 eV (31%) too low and the 3 recombinations 0.28 eV (22%) too high. In rev-vdW-DF2, 29 differences between them of over 0.2 eV (0.87 on average) were 58% off, and 86% had the right sign. So rev-vdW-DF2 missed our pass mark (0.2 eV and 25%, with differences under 50% off and 85% right in sign). RPBE met it. Trends between faces are barely tested. No measured case had a halogen, a precursor or a large ligand, or was on Mo or a silicide.", "In all 26 whole reactions that were checked against tabulated enthalpies (of metal halides, carbonyls and RuO₄), all four methods put the way from the gaseous precursor to the film too far uphill, by a mean 1.6 to 1.9 eV a molecule (47% to 57% of the mean size). Their spread doesn't show this error, and how it's shared among the steps is unknown.", "A random 162 steps were searched again on PET-MAD alone, about three times as hard and from another seed. In rev-vdW-DF2 its top was over 0.1 eV lower (about 14% of a typical barrier) in 24, and that much higher in 11. Only 10 of the lower ones were converged saddles that lead to the products, and those were at most 0.5 eV lower.", "As a test of the program alone, VASP made r²SCAN+rVV10 single points on the same structures for 1099 steps of smaller fragments without spin. Its barriers differed from our DFT code's by a mean 0.004 eV (0.6% of their mean size), and by at most 0.03."], "outcome": "The top is a saddle that was converged on DFT's forces, with a negative curvature along its mode. DFT relaxations from its two sides gave the structures before and after it. Those could stop at 0.05 eV/Å, so either may be a shelf and no true minimum.", "top_above_the_reactants_eV": {"rev-vdW-DF2": 0.07, "r²SCAN+rVV10": 0.02, "optB88-vdW": 0.11, "RPBE": 0.12, "range": "0.10 eV, of values near zero (0.09 eV without RPBE)"}, "top_above_the_free_molecule_eV": {"rev-vdW-DF2": -1.8, "r²SCAN+rVV10": -1.97, "optB88-vdW": -1.85, "RPBE": -0.12, "range": "1.85 eV, 129% of their mean size (0.17 eV without RPBE)", "signs": "agree"}, "reaction_energy_eV": {"rev-vdW-DF2": -0.29, "r²SCAN+rVV10": -0.28, "optB88-vdW": -0.25, "RPBE": -0.56, "range": "0.31 eV, 90% of their mean size (0.04 eV without RPBE)", "signs": "agree"}, "rates": {"about": "By transition-state theory, at kT/h over the highest in free energy of the top and the two sides, with no tunnelling, diffusion or count of equivalent paths. Where two fragments meet, a constant is per site, and is to be multiplied by both coverages. The adsorbate's atoms vibrate harmonically on a rigid slab, with imaginary modes and those under 50 cm⁻¹ raised to that, which understates the entropy of what is loosely bound.", "°C": [200, 300, 400], "forward": {"rev-vdW-DF2_zero_point_change_to_the_top_eV": -0.02, "rev-vdW-DF2_prefactor_over_the_top_at_300_°C_per_s": "2.6e+12", "log10_rate_constant_per_s": {"rev-vdW-DF2": [11.8, 12.0, 12.0], "r²SCAN+rVV10": [12.4, 12.4, 12.5], "optB88-vdW": [11.5, 11.7, 11.8], "RPBE": [11.3, 11.5, 11.7], "range": [1.1, 0.9, 0.8], "range_without_RPBE": [0.9, 0.7, 0.7]}}, "backward": {"rev-vdW-DF2_zero_point_change_to_the_top_eV": 0.03, "rev-vdW-DF2_prefactor_over_the_top_at_300_°C_per_s": "2.7e+11", "log10_rate_constant_per_s": {"rev-vdW-DF2": [7.2, 7.9, 8.4], "r²SCAN+rVV10": [7.9, 8.5, 8.9], "optB88-vdW": [7.3, 8.0, 8.5], "RPBE": [3.8, 5.1, 6.0], "range": [4.1, 3.4, 2.9], "range_without_RPBE": [0.7, 0.6, 0.5]}}, "from_the_gas": {"about": "Of an ideal gas that is trapped at every collision, and then either leaves or takes this step, on 15 sites a nm².", "collisions_per_site_and_s_at_10_Pa": [5900.0, 5400.0, 5000.0], "log10_chance_per_collision": {"rev-vdW-DF2": [0.0, 0.0, 0.0], "r²SCAN+rVV10": [0.0, 0.0, 0.0], "optB88-vdW": [0.0, 0.0, 0.0], "RPBE": [-6.7, -6.8, -6.8], "range": [6.7, 6.8, 6.8], "range_without_RPBE": [0.0, 0.0, 0.0]}}}, "in_rev-vdW-DF2": {"apart": {"Al(CH3CH(CH2)CH3)2(N(CH3)2)*": "Al to 1 Al and 1 Ti; N to 1 Al", "Al(CH3CH(CH2)CH3)(N(CH3)2)*": "Al to 4 Al and 1 Ti; N to 1 Al", "CH3CH(CH2)CH3*": "C to 1 Al"}, "along_the_path": {"before": {"eV_against_the_top_on_the_structures_mesh": -0.02, "parting_Al1–C15_Å": 2.19, "bonded": "Al to 3 Al and 1 Ti; C to 1 Al; N to 1 Al"}, "top": {"eV_against_the_top_on_the_structures_mesh": 0.0, "parting_Al1–C15_Å": 2.45, "bonded": "Al to 4 Al and 1 Ti; C to 1 Al; N to 1 Al"}, "after": {"eV_against_the_top_on_the_structures_mesh": -0.22, "parting_Al1–C15_Å": 3.55, "bonded": "Al to 4 Al and 1 Ti; C to 1 Al; N to 1 Al"}}, "at_the_top": {"bonds_to_the_slab_Å": {"Al1–Al(s)": [2.71, 2.84, 3.07, 3.09], "Al1–Ti(s)": [2.88], "C15–Al(s)": [2.17], "N32–Al(s)": [2.0]}, "own_bonds_Å": {"Al1–C2": 2.01, "C2–C5": 1.54, "C5–C7": 1.53, "C5–C11": 1.53, "Al1–C15": 2.45, "C15–C18": 1.54, "C18–C20": 1.53, "C18–C24": 1.54, "Al1–N32": 2.04, "C28–N32": 1.47, "N32–C33": 1.48}, "bader_charge_e": -1.03, "bader_charges_e": {"Al1": 1.47, "C2": -0.65, "C5": 0.07, "C7": 0.01, "C11": 0.02, "C15": -0.8, "C18": 0.09, "C20": 0.01, "C24": 0.02, "C28": 0.29, "N32": -1.49, "C33": 0.29}, "work_function_eV": {"clean": 4.27, "with_it": 3.94}, "d_band_centre_of_the_bonded_atoms_when_clean_eV": 1.13, "largest_move_of_a_slab_atom_Å": 0.3, "wavenumbers_cm-1": "58i 44 47 60 65 79 81 88 111 113 147 154 187 191 205 222 228 242 246 260 273 282 296 322 326 345 362 384 392 414 440 477 491 532 592 626 806 808 886 890 898 919 927 941 943 989 1007 1021 1053 1056 1073 1096 1134 1142 1143 1157 1170 1191 1193 1202 1291 1292 1306 1313 1342 1343 1356 1362 1368 1381 1382 1409 1418 1423 1427 1432 1434 1438 1439 1445 1446 1447 1450 1454 2808 2822 2858 2859 2897 2907 2909 2915 2920 2921 2926 2935 2948 2955 2963 2964 2978 2983 2986 2986 2990 2993 3001 3007", "structure_Å": "Al1 0.00 0.00 1.65; C2 -1.22 0.69 3.09; H3 -0.69 0.56 4.06; H4 -2.02 -0.08 3.11; C5 -1.91 2.06 3.07; H6 -2.29 2.23 2.04; C7 -0.97 3.21 3.43; H8 -1.52 4.17 3.45; H9 -0.15 3.33 2.71; H10 -0.53 3.06 4.43; C11 -3.14 2.07 4.00; H12 -2.84 1.90 5.04; H13 -3.85 1.29 3.71; H14 -3.66 3.04 3.95; C15 2.01 1.15 2.43; H16 2.67 1.99 2.08; H17 1.14 1.73 2.78; C18 2.70 0.54 3.66; H19 2.05 -0.25 4.08; C20 4.06 -0.07 3.36; H21 4.74 0.68 2.93; H22 4.54 -0.48 4.27; H23 4.00 -0.90 2.63; C24 2.85 1.61 4.75; H25 3.30 1.19 5.67; H26 3.49 2.43 4.40; H27 1.87 2.04 5.02; C28 1.36 -2.46 2.71; H29 1.42 -3.57 2.65; H30 2.22 -2.05 2.17; H31 1.43 -2.18 3.77; N32 0.09 -1.98 2.12; C33 -1.02 -2.51 2.94; H34 -0.97 -2.13 3.98; H35 -1.99 -2.24 2.51; H36 -0.96 -3.61 2.97; Ti(s) -0.12 0.06 -1.23; Al(s) -0.09 2.56 -0.06; Al(s) 2.20 0.81 0.29; Al(s) -2.48 -0.76 -0.04; Al(s) -0.14 -2.44 0.19"}}, "notes": ["Whatever has over nine atoms other than H is in a wider cell than the rest. Each energy is taken against its own cell's clean slab.", "No barrier was sought between the gas and its adsorbed state."], "run_times": ["a search for a fragment's poses with the learned potential PET-MAD (148 atoms): 1,218 s on 16 vCPUs (AMD EPYC).", "a search for a step's saddles with the learned potential PET-MAD (148 atoms): 2,317 s on 16 vCPUs (Intel Xeon).", "rev-vdW-DF2 search for a saddle and its ends in our DFT code, with the learned potential PET-MAD choosing the steps (148 atoms): 2,122 s on 16 vCPUs (Intel Xeon).", "rev-vdW-DF2 relaxation of a slab in our DFT code (112 atoms): 58 s on 16 vCPUs (AMD EPYC).", "rev-vdW-DF2 single point on a slab in our DFT code, with a search for lower electronic states, 3 runs (112 to 148 atoms): 32 to 619 s each on 16 vCPUs (AMD EPYC).", "r²SCAN+rVV10 single point on a slab in our DFT code, with a search for lower electronic states, 2 runs (112 to 148 atoms): 96 to 237 s each on 16 vCPUs (AMD EPYC, Intel Xeon).", "optB88-vdW single point on a slab in our DFT code, with a search for lower electronic states, 2 runs (112 to 148 atoms): 53 to 72 s each on 16 vCPUs (AMD EPYC).", "RPBE single point on a slab in our DFT code, with a search for lower electronic states, 2 runs (112 to 148 atoms): 35 to 61 s each on 16 vCPUs (AMD EPYC, Intel Xeon).", "searches for saddles and their ends with a learned potential, and not DFT (148 atoms): 14 s on one shared H100.", "rev-vdW-DF2 force constants of an adsorbate by finite differences in our DFT code, 6 runs (148 atoms): 874 to 2,374 s each on 16 vCPUs (AMD EPYC, Intel Xeon)."]}